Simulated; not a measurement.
{"formula": "CsMoHP2O9", "space_group": "P2_1/c", "property": "band gap under pressure", "method": {"name": "r²SCAN, from cells of slightly less and more volume with the shape and atoms relaxed, at 0 K", "program": "dft", "known_error": "In our tests of r²SCAN on nine mostly stiff crystals without moments, the gap's dE/d ln V was on average 1.0 eV from the measured one and its dE/dP 7 meV per GPa, though a soft crystal's error per GPa can be many times that."}, "notes": ["The remaining notes are on the crystal's structure and ground state.", "In a wide-gap oxide of Ti, V, Nb, Ta, Mo or W, the gap in r²SCAN is typically 0 to 15% below the measured edge of absorption, by our tests."], "caution": "Some of these results are doubtful; see the notes after them.", "structure": {"cell": {"a": 6.274, "b": 14.143, "c": 9.977, "beta": 99.82}, "sites": [["Cs", "4e", 0.1939, 0.1627, 0.3535], ["Mo", "4e", 0.2992, 0.044, 0.724], ["H", "4e", 0.3019, 0.7331, 0.8839], ["P", "4e", 0.1826, 0.5952, 0.7036], ["P", "4e", 0.3919, 0.628, 0.4748], ["O", "4e", 0.0141, 0.0333, 0.785], ["O", "4e", 0.1738, 0.6937, 0.7547], ["O", "4e", 0.1882, 0.5963, 0.5438], ["O", "4e", 0.2384, 0.5174, 0.0765], ["O", "4e", 0.2653, 0.1584, 0.6714], ["O", "4e", 0.3501, 0.5886, 0.3329], ["O", "4e", 0.3814, 0.5378, 0.7702], ["O", "4e", 0.4051, 0.0973, 0.9331], ["O", "4e", 0.3874, 0.7378, 0.4702]], "relaxed_in": "r²SCAN", "starting_structure": "a measured one from the Crystallography Open Database"}, "values": {"gap_slope_with_pressure_meV_per_GPa": 54.4, "gap_slope_with_log_volume_eV": -0.91, "least_direct_gap_slope_with_log_volume_eV": -1.38, "hydrostatic_bulk_modulus_GPa": 16.6}, "ground_state": {"method": "r²SCAN", "program": "dft", "energy_above_hull_meV_per_atom": 0, "band_gap_eV": 3.57, "magnetic_order": "none"}, "notes_on_the_results": {"notes": ["With 2% less and more volume (steps of 0.02 in ln V), and the shape and atoms relaxed, the pressure changes by +0.36 and −0.30 GPa, which is a bulk modulus of 16.6 GPa. Each 1% of volume changes a by 0.08%, b by 0.07% and c by 0.86%, and the angles too.", "The r²SCAN gap changes by +17 meV when squeezed and by −19 meV when stretched, so dE/d ln V is −0.91 eV and dE/dP is 54.4 meV per GPa.", "The least direct gap changes by +27 meV when squeezed and by −28 meV when stretched, so its dE/d ln V is −1.38 eV and its dE/dP is 82.9 meV per GPa.", "A slope of under 1 eV in the volume is within the method's error, so even its sign is unsure."]}, "run_times": {"this_property": ["r²SCAN relaxation in a fixed cell, 9 runs (56 atoms, 48 k-points): from 36 s (6 steps) to 4.0 min (9 steps) on 16 vCPUs, summing to 15 min.", "r²SCAN single point with band energies, 3 runs (56 atoms, 12 k-points, bands at 22 k-points): 27 to 44 s each on 16 vCPUs (Intel Xeon), summing to 1.7 min.", "Together these used 4.5 vCPU-hours."]}}